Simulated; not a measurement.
{"formula": "LiSr2IO6", "space_group": "C2/m", "property": "Bader charges", "method": {"name": "r²SCAN, with Bader's analysis of the density", "program": "our DFT code", "known_error": "In our tests on over 100 crystals, our DFT code's and VASP's mean charges of an element differed by 0.01 e in the median, and by about 0.3 e at most, in perchlorates, where our DFT code's match a calculation with all the electrons."}, "notes": ["A Bader charge is not an oxidation state: in a salt it's usually smaller, and in an alloy it also counts how the atoms share the space.", "Our own script averages the atoms' charges, and gives any maximum of the density on a bond between two like atoms of a non-metal or metalloid to those atoms.", "The values leave out spin–orbit coupling.", "The remaining notes are on the crystal's structure and ground state.", "The gap in r²SCAN is typically 20 to 30% too narrow, by our tests."], "structure": {"cell": {"a": 9.686, "b": 5.587, "c": 5.635, "beta": 125.46}, "sites": [["Li", "2a", 0, 0, 0], ["Sr", "4i", 0.2503, 0, 0.7492], ["I", "2d", 0, 0.5, 0.5], ["O", "4i", 0.2644, 0, 0.2213], ["O", "8j", 0.0224, 0.2632, 0.2884]], "relaxed_in": "r²SCAN", "starting_structure": "a calculated one from the Open Quantum Materials Database"}, "values": {"mean_charges_e": {"Li": 0.92, "Sr": 1.65, "I": 3.64, "O": -1.31}, "mean_basin_volumes_Å3": {"Li": 3.0, "Sr": 16.0, "I": 8.0, "O": 13.5}}, "ground_state": {"method": "r²SCAN", "program": "our DFT code", "energy_above_hull_meV_per_atom": 0, "magnetic_order": "none"}, "run_times": {"this_property": ["Our DFT code, r²SCAN single point with Bader charges (10 atoms, 300 k-points): 20 s on 4 vCPUs (Intel Xeon)."]}}